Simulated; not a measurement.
{"formula": "Fe4OF7", "space_group": "Cm", "property": "Bader charges", "method": {"name": "r²SCAN+U (U = 2.5 eV on Fe), with Bader's analysis of the density", "program": "our DFT code", "known_error": "In our tests on over 100 crystals, our DFT code's and VASP's mean charges of an element differed by 0.01 e in the median, and by about 0.3 e at most, in perchlorates, where our DFT code's match a calculation with all the electrons."}, "notes": ["Sites are numbered by element in the order of the structure's list, and are given only where an element's atoms differ by 0.05 e or more.", "A Bader charge is not an oxidation state: in a salt it's usually smaller, and in an alloy it also counts how the atoms share the space.", "Our own script averages the atoms' charges, and gives any maximum of the density on a bond between two like atoms of a non-metal or metalloid to those atoms.", "The remaining notes are on the crystal's structure and ground state.", "In our tests on five chlorides and bromides, the gap in r²SCAN with a U was up to 1.5 eV too narrow. We have tested no fluoride, whose gap may be several eV too narrow.", "r²SCAN+U can choose the wrong magnetic order, or give one to a crystal that really has none."], "values": {"mean_charges_e": {"Fe": 1.7, "O": -1.23, "F": -0.8}, "charges_of_unlike_sites_e": {"Fe1": 2.03, "Fe2": 1.6, "Fe3": 1.61, "Fe4": 2.03, "Fe5": 1.59, "Fe6": 1.59}, "mean_basin_volumes_Å3": {"Fe": 9.3, "O": 14.3, "F": 13.3}}, "structure": {"cell": {"a": 9.497, "b": 6.361, "c": 10.515, "beta": 114.6}, "sites": [["Fe", "2a", 0, 0, 0], ["Fe", "2a", 0.2376, 0, 0.5123], ["Fe", "2a", 0.4843, 0, 0.0168], ["Fe", "2a", 0.7475, 0, 0.4999], ["Fe", "4b", 0.1122, 0.2429, 0.7695], ["Fe", "4b", 0.3621, 0.2621, 0.2681], ["O", "2a", 0.0723, 0, 0.8645], ["O", "2a", 0.8169, 0, 0.3616], ["F", "2a", 0.1704, 0, 0.6627], ["F", "2a", 0.3087, 0, 0.3628], ["F", "2a", 0.4109, 0, 0.1703], ["F", "2a", 0.5533, 0, 0.8633], ["F", "2a", 0.6591, 0, 0.6654], ["F", "2a", 0.9252, 0, 0.1574], ["F", "4b", 0.095, 0.2694, 0.4203], ["F", "4b", 0.1333, 0.24, 0.1085], ["F", "4b", 0.3461, 0.2678, 0.9208], ["F", "4b", 0.3805, 0.2655, 0.6093]], "relaxed_in": "r²SCAN+U (U = 2.5 eV on Fe)", "starting_structure": "a calculated one from the Alexandria database"}, "ground_state": {"method": "r²SCAN+U", "program": "our DFT code", "energy_above_hull_meV_per_atom": 32, "magnetic_order": "ferrimagnetic"}, "run_times": {"this_property": ["Our DFT code, r²SCAN+U single point with Bader charges (24 atoms, 144 k-points, spin-polarised): 96 s on 16 vCPUs (AMD EPYC)."]}}